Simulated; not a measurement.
{"formula": "Na4LiNi5O10", "space_group": "C2/m", "property": "band gap", "method": {"name": "HSE06, without phonons or spin–orbit coupling", "program": "dft", "known_error": "In our tests on 44 magnetic insulators of 3d metals, HSE06 missed the measured gap, mostly an edge of absorption, by 0.7 eV on average, and was usually too wide."}, "notes": ["HSE06 can hold up moments and open a false gap in a compound that is really a metal, as many with one d electron or a mixed valence are.", "The remaining notes are on the crystal's structure and ground state.", "r²SCAN+U can choose the wrong magnetic order, or give one to a crystal that really has none."], "structure": {"cell": {"a": 22.324, "b": 2.823, "c": 6.119, "beta": 95.9}, "sites": [["Na", "4i", 0.1994, 0, 0.5971], ["Na", "4i", 0.4013, 0, 0.2013], ["Li", "2a", 0, 0, 0], ["Ni", "2c", 0, 0, 0.5], ["Ni", "4i", 0.1994, 0, 0.0972], ["Ni", "4i", 0.4026, 0, 0.7056], ["O", "4i", 0.0959, 0, 0.5016], ["O", "4i", 0.098, 0, 0.0882], ["O", "4i", 0.297, 0, 0.1075], ["O", "4i", 0.3045, 0, 0.6987], ["O", "4i", 0.4973, 0, 0.7123]], "relaxed_in": "r²SCAN+U (U = 2.4 eV on Ni)", "starting_structure": "a calculated one from the Alexandria database"}, "values": {"band_gap_eV": 2.06, "gap_type": null, "least_direct_gap_eV": null, "sizes_of_the_largest_moments_within_atomic_spheres_μB": {"Ni": 0.92, "O": 0.14}}, "ground_state": {"method": "r²SCAN+U", "program": "dft", "energy_above_hull_meV_per_atom": 13, "band_gap_eV": 0.56, "magnetic_order": "antiferromagnetic"}, "notes_on_the_results": {"notes": ["Whether the gap is direct is left open, since the calculated cell, of 40 atoms, is nearly 10 copies of a smaller one, whose bands it folds together."]}, "run_times": {"this_property": ["HSE06 single point with band energies (40 atoms, 24 k-points, bands at 8 k-points, spin-polarised): 2.0 min on 32 vCPUs (Intel Xeon)."]}}